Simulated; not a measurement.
{"formula": "PtInF6", "space_group": "P-1", "property": "magnetic ordering temperature, exchange couplings and magnons", "method": {"name": "r²SCAN fit to collinear orders' energies, with a classical Monte Carlo", "program": "The DFT code and UppASD 6.0.2", "known_error": "On insulators in our tests, it came within a quarter of the measured ordering temperature for 8 of 17, and was mostly too high."}, "notes": ["The couplings are from the energies of collinear orders, with the relaxed crystal held. 38 runs were made, in cells of up to 32 atoms. The k-meshes have 24 to 60 points.", "The Curie–Weiss temperature is much rougher than an ordering temperature, and can have the wrong sign where couplings compete.", "A coupling's neighbours are the number of such pairs that an atom of its first site has, on average.", "With the same couplings, quantum spins S would have mean-field and Curie–Weiss temperatures (S + 1)/S times as large as these classical ones.", "The values leave out spin–orbit coupling.", "The remaining notes are on the crystal's structure and ground state.", "With spin–orbit coupling a gap in r²SCAN is usually too narrow, so it needn't be nearer the real one than the gap without.", "The magnetic orders were compared without spin–orbit coupling, which is strong on Pt, and can change which is lowest.", "r²SCAN can choose the wrong magnetic order, or give one to a crystal that really has none."], "caution": "Some of these results are doubtful; see the notes after them.", "structure": {"cell": {"a": 5.022, "b": 5.111, "c": 5.601, "alpha": 89.51, "beta": 64.25, "gamma": 62.04}, "sites": [["Pt", "1a", 0, 0, 0], ["In", "1g", 0, 0.5, 0.5], ["F", "2i", 0.1462, 0.0969, 0.2463], ["F", "2i", 0.1668, 0.2333, 0.7544], ["F", "2i", 0.4807, 0.4216, 0.2618]], "relaxed_in": "r²SCAN", "starting_structure": "a calculated one from the Alexandria database"}, "values": {"neel_temperature_K": null, "mean_field_temperature_K": 4.4, "curie_weiss_temperature_K": -3.5, "model_keeps_the_order": true, "magnon_bandwidth_meV": 2.7, "fastest_magnon_speed_km_per_s": 1.9, "mean_spins_with_what_they_induce_μB": {"Pt": 1.0}, "chief_couplings": [{"pair": "Pt–Pt", "distance_Å": 5.02, "neighbours": 2, "spins": "opposed", "J_meV": -0.12}, {"pair": "Pt–Pt", "distance_Å": 5.22, "neighbours": 2, "spins": "opposed", "J_meV": 0.1}, {"pair": "Pt–Pt", "distance_Å": 5.6, "neighbours": 2, "spins": "parallel", "J_meV": -0.04}, {"pair": "Pt–Pt", "distance_Å": 5.67, "neighbours": 2, "spins": "opposed", "J_meV": -0.43}, {"pair": "Pt–Pt", "distance_Å": 5.89, "neighbours": 2, "spins": "opposed", "J_meV": -0.06}, {"pair": "Pt–Pt", "distance_Å": 7.55, "neighbours": 2, "spins": "parallel", "J_meV": 0.01}, {"pair": "Pt–Pt", "distance_Å": 7.61, "neighbours": 2, "spins": "parallel", "J_meV": 0.01}, {"pair": "Pt–Pt", "distance_Å": 7.86, "neighbours": 2, "spins": "parallel", "J_meV": 0.09}, {"pair": "Pt–Pt", "distance_Å": 9.13, "neighbours": 2, "spins": "parallel", "J_meV": 0.0}]}, "ground_state": {"method": "r²SCAN", "program": "dft", "energy_above_hull_meV_per_atom": 71, "magnetic_order": "antiferromagnetic"}, "notes_on_the_results": {"notes": ["They are fitted to E = −Σ J e·e over pairs of unit vectors, so a positive J favours parallel spins. There are 16 couplings, out to 9.1 Å, which take in those of longer bonds. Of the couplings, 7 are too small to tell from none, and taken as none. The fit misses the energies by 0.00 meV per spin, where those energies span 1.3 meV per spin.", "All of one atom's couplings add up to: Pt +1.14 meV. In such a sum each counts as positive where it favours this order. In the model, parallel spins lie 1.0 meV per spin above this order, with the structure held.", "This order isn't quite stable in the model, but cooling it in UppASD finds nothing that is lower by a thousandth of its energy.", "In a classical Monte Carlo (UppASD) it orders at 2.5 K, against 4.4 K in mean field. In one direction the order has next to no stiffness, so the Monte Carlo's figure depends much on the shape of the sample that was simulated, and isn't given as a value.", "The magnons are from linear spin-wave theory without anisotropy. The long waves' speed in the slowest direction couldn't be settled.", "The remaining notes are on the crystal's structure and ground state.", "Without a U, the gap in r²SCAN of a compound with moments on an open d shell can be several times too narrow."]}, "run_times": {"this_property": ["r²SCAN single point, 36 runs (spin-polarised): from 6 s (16 atoms, 48 k-points) to 14 s (32 atoms, 24 k-points) on 16 vCPUs (AMD EPYC), summing to 6.0 min.", "r²SCAN single point, 2 runs (16 atoms, 40 k-points, spin-polarised): 11 to 13 s each on 4 vCPUs (AMD EPYC).", "UppASD, classical Heisenberg Monte Carlo temperature scan with the model's ground state and spin waves (2 spins and 18 couplings per cell, supercells of some thousands of spins): 31 s on 16 vCPUs (Intel Xeon).", "Together these used 1.8 vCPU-hours."]}}